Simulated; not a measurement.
{"formula": "W3Cr2", "space_group": "P4/mmm", "property": "plasma frequency and Fermi velocity", "method": {"name": "r²SCAN", "program": "The DFT code and BoltzTraP2 26.3.1", "known_error": "In our tests on 28 metals, its plasma frequencies missed the measured ones by 13% in the median and were mostly too high, most of all in the magnets Fe and FeSn, at 1.7 and 2.6 times the measured."}, "notes": ["BoltzTraP2 interpolated the bands from 6262 irreducible k-points. The sums over the Fermi surface are at 300 K, without spin–orbit coupling. The plasma frequency is Drude's, unscreened. All electrons are taken to have one mean free path λ, which isn't calculated. Correlations that make electrons heavier are left out.", "These are the figures of the magnetic order that is given, and can change much with that order.", "The remaining notes are on the crystal's structure and ground state.", "r²SCAN puts the magnetic metals Cr, Fe and Co too low in energy beside many of their compounds, so one that has been made can seem unstable, most of all where that element is among its competing phases."], "caution": "The crystal's structure or ground state is in some doubt; see the notes after the results.", "values": {"plasma_frequency_eV": 4.91, "rms_fermi_velocity_1e5_m_per_s": 5.53, "resistivity_times_mean_free_path_1e-16_ohm_m2": 12.1, "lowest_plasma_frequency_eV": 4.51, "highest_plasma_frequency_eV": 5.1, "resistivity_times_mean_free_path_along_best_axis_1e-16_ohm_m2": 11.3, "resistivity_times_mean_free_path_along_worst_axis_1e-16_ohm_m2": 14.1, "spin_polarisation_of_current_percent": -32}, "structure": {"cell": {"a": 3.047, "c": 15.237}, "sites": [["W", "1a", 0, 0, 0], ["W", "1d", 0.5, 0.5, 0.5], ["W", "2g", 0, 0, 0.1961], ["W", "2g", 0, 0, 0.3927], ["Cr", "2h", 0.5, 0.5, 0.0982], ["Cr", "2h", 0.5, 0.5, 0.2947]], "relaxed_in": "r²SCAN", "starting_structure": "a calculated one from the Alexandria database"}, "ground_state": {"method": "r²SCAN", "program": "dft", "energy_above_hull_meV_per_atom": 143, "magnetic_order": "ferromagnetic", "kind_of_order_is_decided_in_this_method": false}, "notes_on_the_results": {"notes": ["The plasma frequency is 5.10 eV in the ab plane and 4.51 along c, with a root mean square of 4.91.", "The resistivity times λ is 11.3 × 10⁻¹⁶ Ω m² in the ab plane and 14.1 along c, with a harmonic mean of 12.1.", "The mean plasma frequency is 2.86 eV for the majority spin and 3.99 eV for the minority spin, which add in squares. In these sums the two spins have 0.17 and 0.26 states per eV and atom, with root-mean-square velocities of 5.18 and 5.73 × 10⁵ m/s. With one relaxation time, the current's spin polarisation is 32%, in favour of the minority spin.", "The remaining notes are on the crystal's structure and ground state.", "The magnetic order is undecided, since the lowest states are too close to rank with confidence. DFT often gives a metal weak moments that the real one lacks, so this one's may not be real."]}, "run_times": {"this_property": ["r²SCAN single point with band energies, 25 runs (10 atoms, 676 k-points, spin-polarised): from 17 s (bands at 63 k-points) to 41 s (bands at 452 k-points) on 16 vCPUs (AMD EPYC), summing to 12 min.", "BoltzTraP2, band interpolation and Boltzmann transport, 5 runs (10 atoms): from 8 s (18 bands, 63 irreducible k-points) to 54 s (20 bands, 2,384 irreducible k-points) on 4 vCPUs (AMD EPYC), summing to 1.7 min.", "BoltzTraP2, band interpolation and Boltzmann transport (10 atoms, 20 bands, 6,262 irreducible k-points): 4.4 min on 32 vCPUs (AMD EPYC).", "Together these used 5.8 vCPU-hours."]}}